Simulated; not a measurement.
{"formula": "TaRh6In5", "space_group": "Cmmm", "property": "relaxed structure and formation energy", "method": {"name": "r²SCAN", "program": "dft", "known_error": "On alloys and other crystals with few anions or none in our tests, it missed measured formation enthalpies by 0.05 eV per atom and volumes by 1.5% on average. Its competing phases and elements may have used any of our builds. Put on one zero, their energies agreed within 0.13 meV per atom in nine of ten, but about one magnetic run in fifty ended in another state."}, "notes": ["DFT took every step of the relaxation. No distortion of lower symmetry was looked for, except any that an order of spins or orbitals brings, so the crystal may be unstable against one.", "The values with spin–orbit coupling rest on a further run, with no atom moved. All the others leave it out.", "The hull is built from a list of measured and predicted phases of these elements, in the same method. Most of those were relaxed by a learned potential and then loosely by DFT, which in a few left the potential's cell as it was.", "In our tests the cohesive energies of 22 transition metals missed by 0.4 eV per atom on average, and a compound carries its elements' errors in proportion.", "The states at the Fermi level are averaged over about 0.1 eV.", "A label such as Rh1 counts that element's sites, in the structure's order.", "The formation energy is relative to bcc Ta, fcc Rh and tetragonal In."], "caution": "Some of these results are doubtful; see the notes after them.", "structure": {"cell": {"a": 4.355, "b": 13.026, "c": 6.934}, "sites": [["Ta", "2a", 0, 0, 0], ["Rh", "4l", 0, 0.5, 0.2335], ["Rh", "8n", 0, 0.1625, 0.244], ["In", "2d", 0, 0, 0.5], ["In", "4i", 0, 0.3319, 0], ["In", "4j", 0, 0.3352, 0.5]], "relaxed_in": "r²SCAN", "before_relaxation": {"source": "a calculated one from the Alexandria database", "space_group": "Cmmm", "cell": {"a": 4.381, "b": 13.134, "c": 7.025}, "sites": [["Ta", "2a", 0, 0, 0], ["Rh", "4l", 0, 0.5, 0.2321], ["Rh", "8n", 0, 0.162, 0.2445], ["In", "2d", 0, 0, 0.5], ["In", "4i", 0, 0.3315, 0], ["In", "4j", 0, 0.335, 0.5]]}}, "values": {"formation_energy_eV_per_atom": -0.534, "energy_above_hull_meV_per_atom": 3, "cohesive_energy_eV_per_atom": 4.92, "band_gap_eV": 0.0, "states_at_fermi_level_per_eV_per_atom": 0.35, "unenhanced_sommerfeld_coefficient_mJ_per_K2_per_mol_of_atoms": 0.81, "density_g_per_cm3": 11.59, "volume_Å3_per_atom": 16.39, "magnetic_order": "none", "formation_energy_with_spin_orbit_eV_per_atom": -0.535, "band_gap_with_spin_orbit_eV": 0.0, "states_at_fermi_level_with_spin_orbit_per_eV_per_atom": 0.35, "dimensions_of_bonding": 3, "is_polar": false, "nearest_neighbours_Å": {"Ta–Rh": 2.71, "Rh–In": 2.72}, "neighbours": {"Ta": "8 Rh at 2.71 Å and 4 In at 3.09 Å", "Rh1": "2 Ta at 2.71 Å, 6 In (2 at 2.72, 2 at 2.83 and 2 at 2.86 Å) and 4 Rh at 3.04 Å", "Rh2": "1 Ta at 2.71 Å, 7 In at 2.76 to 2.87 Å and 4 Rh (2 at 3.04 and 2 at 3.15 Å)", "In1": "8 Rh (4 at 2.76 and 4 at 2.86 Å) and 4 In at 3.06 Å", "In2": "8 Rh (2 at 2.72, 4 at 2.76 and 2 at 2.78 Å), 2 In at 3.05 Å and 2 Ta at 3.09 Å", "In3": "8 Rh (4 at 2.81, 2 at 2.83 and 2 at 2.87 Å) and 4 In (2 at 3.06 and 2 at 3.11 Å)"}, "lowest_mixture_of_other_formulas": [{"formula": "Rh5In6", "space_group": "P-3m1", "share_of_atoms": 0.755, "formation_energy_eV_per_atom": -0.512, "structure_is_from": "our own calculations"}, {"formula": "TaRh2", "space_group": "I4_1/amd", "share_of_atoms": 0.221, "formation_energy_eV_per_atom": -0.633, "structure_is_from": "our own calculations"}, {"formula": "Ta2Rh2In", "space_group": "I4/mmm", "share_of_atoms": 0.025, "formation_energy_eV_per_atom": -0.481, "structure_is_by_analogy": true}], "energy_above_that_mixture_meV_per_atom": 3}, "notes_on_the_results": {"notes": ["Started from a learned potential's guess instead, DFT relaxes the crystal into another form, which isn't clearly lower.", "Another structure of this formula, one from Alexandria in space group Cmmm too, with much the same sites, lies 13 meV per atom above the crystal.", "No lower state came from starting with parallel spins."]}, "run_times": {"relaxation_and_ground_state": ["The learned potential PET-MAD, first guess at the structure, which DFT may not use (12 atoms): 18 s on 4 vCPUs (AMD EPYC).", "r²SCAN single point, 13 runs (12 atoms): from 11 s (162 k-points, light settings) to 32 s (162 k-points, spin-polarised, light settings) on 4 vCPUs (AMD EPYC), summing to 4.4 min.", "r²SCAN single point, 3 runs: from 11 s (12 atoms, 480 k-points) to 18 s (24 atoms, 81 k-points, spin-polarised, light settings) on 16 vCPUs (AMD EPYC), summing to 46 s.", "r²SCAN relaxation, 3 runs (12 atoms): from 11 s (192 k-points, 6 steps) to 16 s (480 k-points, 4 steps) on 16 vCPUs (AMD EPYC), summing to 39 s.", "r²SCAN relaxation (12 atoms, 72 k-points, 4 steps): 13 s on 4 vCPUs (AMD EPYC).", "r²SCAN single point with band energies (12 atoms, 216 k-points, bands at 214 k-points): 16 s on 16 vCPUs (AMD EPYC).", "r²SCAN single point with density of states (12 atoms, 144 k-points, 1,152-point k-mesh for the density of states): 13 s on 16 vCPUs (AMD EPYC).", "r²SCAN+SOC single point with density of states (12 atoms, 144 k-points, 1,152-point k-mesh for the density of states): 50 s on 16 vCPUs (AMD EPYC).", "Together these used 63 vCPU-minutes."]}}